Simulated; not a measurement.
{"formula": "Cs2Tl3InBr6", "space_group": "C2/m", "property": "Bader charges", "method": {"name": "r²SCAN+rVV10, with Bader's analysis of the density", "program": "our DFT code", "known_error": "In our tests on over 100 crystals, our DFT code's and VASP's mean charges of an element differed by 0.01 e in the median, and by about 0.3 e at most, in perchlorates, where our DFT code's match a calculation with all the electrons."}, "notes": ["A Bader charge is not an oxidation state: in a salt it's usually smaller, and in an alloy it also counts how the atoms share the space.", "Our own script averages the atoms' charges, and gives any maximum of the density on a bond between two like atoms of a non-metal or metalloid to those atoms.", "The values leave out spin–orbit coupling.", "The remaining notes are on the crystal's structure and ground state.", "Without spin–orbit coupling, the gap in r²SCAN+rVV10 of a halide of Tl or Pb is typically about 10% too narrow.", "With spin–orbit coupling a gap in r²SCAN+rVV10 is usually too narrow, so it needn't be nearer the real one than the gap without."], "values": {"mean_charges_e": {"Cs": 0.83, "Tl": 0.67, "In": 0.72, "Br": -0.73}, "mean_basin_volumes_Å3": {"Cs": 39.1, "Tl": 34.0, "In": 33.9, "Br": 42.1}}, "structure": {"cell": {"a": 20.833, "b": 4.809, "c": 9.622, "beta": 102.33}, "sites": [["Cs", "4i", 0.3355, 0, 0.1809], ["Tl", "2a", 0, 0, 0], ["Tl", "4i", 0.3314, 0, 0.6735], ["In", "2c", 0, 0, 0.5], ["Br", "4i", 0.1607, 0, 0.0858], ["Br", "4i", 0.1612, 0, 0.5519], ["Br", "4i", 0.4915, 0, 0.7443]], "relaxed_in": "r²SCAN+rVV10", "starting_structure": "a calculated one from the Alexandria database"}, "ground_state": {"method": "r²SCAN+rVV10", "program": "our DFT code", "energy_above_hull_meV_per_atom": 62, "magnetic_order": "none"}, "run_times": {"this_property": ["Our DFT code, r²SCAN+rVV10 single point with Bader charges (12 atoms, 96 k-points): 7 s on 16 vCPUs (AMD EPYC)."]}}